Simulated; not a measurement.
{"material": "LaYO₃/Ba₀.₅Sr₀.₅ZrO₃ on Ba₀.₅Sr₀.₅ZrO₃(001)", "family": "junctions of perovskite oxides", "design": {"substrate": "Ba0.5Sr0.5ZrO3", "face": "001", "first": "LaYO3", "second": "Ba0.5Sr0.5ZrO3"}, "junction": "LaYO₃/Ba₀.₅Sr₀.₅ZrO₃ on Ba₀.₅Sr₀.₅ZrO₃(001)", "structure": "perovskite", "substrate": "Ba₀.₅Sr₀.₅ZrO₃", "face": "(001)", "method": {"program": "dft", "version": "0.2.0 for most permittivities and relaxations of superlattices", "settings": "PAW at 520 eV. Each layer is relaxed in r²SCAN as a strained bulk crystal. Its band edges are those of a dielectric-dependent hybrid, which is PBE0 with its share of exact exchange set once to the inverse of the layer's electronic permittivity in r²SCAN. r²SCAN adds the shifts from a finer k-mesh and from spin–orbit coupling. The potentials at the atoms of an r²SCAN superlattice line up the two layers, whose middles are held while the interfaces relax, and the barriers are the mean of its two interfaces'."}, "check_against_measurements": {"summary": "The barrier for holes was compared with five measured junctions (Schafranek et al., 2011; Treske et al., 2015; Baniecki et al., 2017; Kim et al., 2019; Hoffmann et al., 2026), which are too few for a verdict. Two of the five are photoemission values that their authors think 0.3 and 0.4 eV too small, and two more junctions were left out since laboratories disagree. Its mean error was 0.58 eV in a value, more than the measured values' mean size of 0.34 eV, and 0.43 eV in a change between two junctions, which beats predicting no change (0.73 eV) only through one of the five. Two barriers calculated as 1.1 eV were measured as 0.16 and 0.30 eV, and one calculated as −0.54 eV as 0.15 eV. HSE06, which hadn't been chosen beforehand, did better on the same five, with 0.37 eV in a value and 0.16 eV in a change. The barrier for electrons did worse than predicting no change, with a mean error of 1.2 eV on six junctions, whose values were derived from valence offsets and gaps, or from tunnelling fits that their authors call underestimates (Kim et al., 2017 and 2019; Cho et al., 2021). Alloys and the gaps are unchecked.", "properties": {"barrier for holes": {"bar": "missed, with too few cases, an error in a change of 0.43 eV, against a bar of 0.35 and 0.73 for predicting no change, and an error in a value of 0.58 eV, against a bar of 0.17", "least_change_taken_as_resolved": "0.75 eV"}}, "failed": {"barrier for electrons": "an error in a change of 0.83 eV, against a bar of 0.13 and 0.27 for predicting no change"}}, "warnings": "An alloy is one small ordered cell, the interfaces are undoped, and the atoms don't vibrate. Whether a layer could be grown, or would relax its strain, separate or take another structure, is untested. Each bulk layer keeps a centre of inversion, so a ferroelectric is calculated unpolarised. The superlattice's free planes can polarise. In five junctions with a titanate, barring their moves in the plane changed the r²SCAN line-up by up to 0.05 eV. Relaxed in the DFT code's r²SCAN, eleven alloys' lattice constants lay from 0.1% below to 0.8% above the interpolated ones, so an alloy's strains can be out by that much. Two B cations in equal amounts are in rock-salt order, whose gap may be far from a random alloy's. The layers share an AO plane at one interface and a BO₂ plane at the other, and the barriers are the mean of the two. Those planes leave no charge even where the cations' valences differ, so any electron gas is left out.", "definitions": "The barrier for electrons is the second layer's conduction edge less the first's, and that for holes is the first's valence edge less the second's. Of the four methods, the last is the result, and the only one that the check against measurements speaks of. The substrate only sets the lattice in the plane. Strain is positive under tension, against a lattice that in an alloy is interpolated linearly between calculated ones.", "barriers_from_the_first_layer_into_the_second_eV": {"r²SCAN": {"electrons": -1.393, "holes": 0.345}, "HSE06": {"electrons": -1.681, "holes": 0.327}, "dielectric-dependent hybrid": {"electrons": -1.679, "holes": 0.295}, "that hybrid with spin–orbit coupling": {"electrons": -1.692, "holes": 0.301}}, "calculated_alignment": "staggered (type II)", "layers": [{"material": "LaYO₃", "is_an_ordered_model_of_an_alloy": false, "strains_along_the_cell_vectors_in_the_plane_percent": [-2.0, -2.0], "principal_strains_in_the_plane_percent": [-2.0, -2.0], "strain_along_the_growth_percent": 2.48, "mean_bonds_A": {"Y–O": 2.251}, "mean_B_O_B_angles_degrees": {"in the plane": 139.4, "across the plane": 139.0}, "electronic_permittivity_r2scan": 4.25, "share_of_exact_exchange": 0.235, "orbitals_of_the_edges_r2scan": {"valence": {"O 2p": 0.928, "Y 4p": 0.008, "La 5p": 0.026, "La 5d": 0.019, "La 4f": 0.008}, "conduction": {"O 2p": 0.02, "Y 4d": 0.373, "La 5d": 0.116, "La 4f": 0.49}}, "gap_eV": {"r²SCAN": 5.01, "HSE06": 6.295, "dielectric-dependent hybrid": 6.887, "that hybrid with spin–orbit coupling": 6.887}, "structure_before_relaxing_A": {"symbols": ["O", "O", "O", "O", "O", "O", "O", "O", "O", "O", "O", "O", "Y", "Y", "Y", "Y", "La", "La", "La", "La"], "cell": [[5.88, 0.0, 0.0], [0.0, 5.88, 0.0], [0.0, 0.0, 8.58949]], "positions": [[1.323, 1.617, -0.214719], [4.263, 1.323, 0.214719], [1.617, 4.557, -0.214719], [4.557, 4.263, 0.214719], [0.294025, 0.0, 2.147373], [2.645975, 2.94, 2.147373], [1.323, 1.617, 4.509464], [4.263, 1.323, 4.080026], [1.617, 4.557, 4.509464], [4.557, 4.263, 4.080026], [-0.294025, 0.0, 6.442118], [3.234025, 2.94, 6.442118], [0.0, 0.0, 0.0], [2.94, 2.94, 0.0], [0.0, 0.0, 4.294745], [2.94, 2.94, 4.294745], [2.94, 0.0, 2.147373], [0.0, 2.94, 2.147373], [2.94, 0.0, 6.442118], [0.0, 2.94, 6.442118]]}, "structure_after_relaxing_A": {"symbols": ["O", "O", "O", "O", "O", "O", "O", "O", "O", "O", "O", "O", "Y", "Y", "Y", "Y", "La", "La", "La", "La"], "cell": [[5.88, 0.0, 0.0], [0.0, 5.88, 0.0], [0.0, 0.0, 8.696342]], "positions": [[1.158015, 1.783847, 8.068651], [4.098015, 1.156153, 0.627691], [1.781985, 4.723847, 8.068651], [4.721985, 4.096153, 0.627691], [0.74755, 0.319113, 2.174085], [2.19245, 3.259113, 2.174085], [1.158015, 1.783847, 4.975862], [4.098015, 1.156153, 3.72048], [1.781985, 4.723847, 4.975862], [4.721985, 4.096153, 3.72048], [5.13245, -0.319113, 6.522256], [3.68755, 2.620887, 6.522256], [0.0, -0.0, -0.0], [2.94, 2.94, -0.0], [0.0, -0.0, 4.348171], [2.94, 2.94, 4.348171], [3.044458, -0.268347, 2.174085], [-0.104458, 2.671653, 2.174085], [2.835542, 0.268347, 6.522256], [0.104458, 3.208347, 6.522256]]}}, {"material": "Ba₀.₅Sr₀.₅ZrO₃", "is_an_ordered_model_of_an_alloy": true, "strains_along_the_cell_vectors_in_the_plane_percent": [0.0, 0.0], "principal_strains_in_the_plane_percent": [0.0, 0.0], "strain_along_the_growth_percent": 0.06, "mean_bonds_A": {"Zr–O": 2.102}, "mean_B_O_B_angles_degrees": {"in the plane": 164.9, "across the plane": 162.2}, "electronic_permittivity_r2scan": 4.37, "share_of_exact_exchange": 0.229, "orbitals_of_the_edges_r2scan": {"valence": {"O 2p": 0.995}, "conduction": {"O 2p": 0.019, "Zr 4d": 0.981}}, "gap_eV": {"r²SCAN": 3.962, "HSE06": 4.942, "dielectric-dependent hybrid": 5.503, "that hybrid with spin–orbit coupling": 5.496}, "structure_before_relaxing_A": {"symbols": ["O", "O", "O", "O", "O", "O", "O", "O", "O", "O", "O", "O", "Zr", "Zr", "Zr", "Zr", "Ba", "Sr", "Ba", "Sr"], "cell": [[5.88, 0.0, 0.0], [0.0, 5.88, 0.0], [0.0, 0.0, 8.315]], "positions": [[1.323, 1.617, -0.207889], [4.263, 1.323, 0.207889], [1.617, 4.557, -0.207889], [4.557, 4.263, 0.207889], [0.29398, 0.0, 2.07875], [2.64602, 2.94, 2.07875], [1.323, 1.617, 4.365389], [4.263, 1.323, 3.949611], [1.617, 4.557, 4.365389], [4.557, 4.263, 3.949611], [-0.29398, 0.0, 6.23625], [3.23398, 2.94, 6.23625], [0.0, 0.0, 0.0], [2.94, 2.94, 0.0], [0.0, 0.0, 4.1575], [2.94, 2.94, 4.1575], [2.94, 0.0, 2.07875], [0.0, 2.94, 2.07875], [2.94, 0.0, 6.23625], [0.0, 2.94, 6.23625]]}, "structure_after_relaxing_A": {"symbols": ["O", "O", "O", "O", "O", "O", "O", "O", "O", "O", "O", "O", "Zr", "Zr", "Zr", "Zr", "Ba", "Sr", "Ba", "Sr"], "cell": [[5.88, 0.0, 0.0], [0.0, 5.88, 0.0], [0.0, 0.0, 8.320197]], "positions": [[1.317012, 1.623111, 8.009708], [4.28712, 1.347071, 0.016432], [1.59288, 4.532929, 8.303765], [4.562988, 4.256889, 0.31049], [0.19036, 0.260684, 2.080049], [2.66041, 2.770754, 2.080049], [1.317012, 1.623111, 4.470588], [4.28712, 1.347071, 4.143666], [1.59288, 4.532929, 4.176531], [4.562988, 4.256889, 3.849609], [5.68964, -0.260684, 6.240148], [3.21959, 3.109246, 6.240148], [-0.0, 0.0, 0.0], [2.94, 2.94, 0.0], [-0.0, 0.0, 4.160099], [2.94, 2.94, 4.160099], [2.973839, -0.037858, 2.080049], [0.04329, 2.884659, 2.080049], [2.906161, 0.037858, 6.240148], [-0.04329, 2.995341, 6.240148]]}}], "superlattice": {"thicknesses_A": {"Ba₀.₅Sr₀.₅ZrO₃": 22.9, "LaYO₃": 28.3}, "atoms_held": [1, 3, 6, 8, 11, 14, 17, 20, 23, 26, 29, 31, 34, 36, 39, 42, 45, 48, 51, 53, 56, 59, 63, 66, 70, 73, 76, 79, 82, 85, 89, 92, 95, 98, 102, 105, 108, 111, 115, 118], "structure_before_relaxing_A": {"symbols": ["O", "O", "O", "O", "O", "O", "O", "O", "O", "O", "O", "O", "O", "O", "O", "O", "O", "O", "O", "O", "O", "O", "O", "O", "O", "O", "O", "O", "O", "O", "O", "O", "O", "Zr", "Zr", "Zr", "Zr", "Zr", "Zr", "Zr", "Zr", "Zr", "Zr", "Zr", "Ba", "Ba", "Ba", "Sr", "Sr", "Sr", "Ba", "Ba", "Sr", "Sr", "Sr", "O", "O", "O", "O", "O", "O", "O", "O", "O", "O", "O", "O", "O", "O", "O", "O", "O", "O", "O", "O", "O", "O", "O", "O", "O", "O", "O", "O", "O", "O", "O", "O", "O", "O", "O", "O", "O", "O", "O", "Y", "Y", "Y", "Y", "Y", "Y", "Y", "Y", "Y", "Y", "Y", "Y", "Y", "La", "La", "La", "La", "La", "La", "La", "La", "La", "La", "La", "La", "La"], "cell": [[5.88, 0.0, 0.0], [0.0, 5.88, 0.0], [0.0, 0.0, 51.143653]], "positions": [[1.317012, 1.623111, 50.833164], [1.317012, 1.623111, 8.009708], [1.317012, 1.623111, 16.329905], [4.28712, 1.347071, 8.336629], [4.28712, 1.347071, 16.656826], [1.59288, 4.532929, 51.127221], [1.59288, 4.532929, 8.303765], [1.59288, 4.532929, 16.623962], [4.562988, 4.256889, 8.630687], [4.562988, 4.256889, 16.950884], [0.19036, 0.260684, 2.080049], [0.19036, 0.260684, 10.400246], [0.19036, 0.260684, 18.720443], [2.66041, 2.770754, 2.080049], [2.66041, 2.770754, 10.400246], [2.66041, 2.770754, 18.720443], [1.317012, 1.623111, 4.470588], [1.317012, 1.623111, 12.790785], [1.317012, 1.623111, 21.110982], [4.28712, 1.347071, 4.143666], [4.28712, 1.347071, 12.463863], [4.28712, 1.347071, 20.78406], [1.59288, 4.532929, 4.176531], [1.59288, 4.532929, 12.496728], [1.59288, 4.532929, 20.816925], [4.562988, 4.256889, 3.849609], [4.562988, 4.256889, 12.169806], [4.562988, 4.256889, 20.490003], [5.68964, 5.619316, 6.240148], [5.68964, 5.619316, 14.560345], [3.21959, 3.109246, 6.240148], [3.21959, 3.109246, 14.560345], [3.21959, 3.109246, 22.880542], [0.0, 0.0, -0.0], [0.0, 0.0, 8.320197], [0.0, 0.0, 16.640394], [2.94, 2.94, 8.320197], [2.94, 2.94, 16.640394], [0.0, 0.0, 4.160099], [0.0, 0.0, 12.480296], [0.0, 0.0, 20.800493], [2.94, 2.94, 4.160099], [2.94, 2.94, 12.480296], [2.94, 2.94, 20.800493], [2.973839, 5.842142, 2.080049], [2.973839, 5.842142, 10.400246], [2.973839, 5.842142, 18.720443], [0.04329, 2.884659, 2.080049], [0.04329, 2.884659, 10.400246], [0.04329, 2.884659, 18.720443], [2.906161, 0.037858, 6.240148], [2.906161, 0.037858, 14.560345], [5.83671, 2.995341, 6.240148], [5.83671, 2.995341, 14.560345], [5.83671, 2.995341, 22.880542], [1.158015, 1.783847, 24.426936], [1.158015, 1.783847, 33.123278], [1.158015, 1.783847, 41.81962], [4.098015, 1.156153, 25.682318], [4.098015, 1.156153, 34.37866], [4.098015, 1.156153, 43.075002], [4.098015, 1.156153, 0.627691], [1.781985, 4.723847, 24.426936], [1.781985, 4.723847, 33.123278], [1.781985, 4.723847, 41.81962], [4.721985, 4.096153, 25.682318], [4.721985, 4.096153, 34.37866], [4.721985, 4.096153, 43.075002], [4.721985, 4.096153, 0.627691], [0.74755, 0.319113, 27.228712], [0.74755, 0.319113, 35.925054], [0.74755, 0.319113, 44.621396], [2.19245, 3.259113, 27.228712], [2.19245, 3.259113, 35.925054], [2.19245, 3.259113, 44.621396], [1.158015, 1.783847, 30.030489], [1.158015, 1.783847, 38.726831], [1.158015, 1.783847, 47.423173], [4.098015, 1.156153, 28.775107], [4.098015, 1.156153, 37.471449], [4.098015, 1.156153, 46.167791], [1.781985, 4.723847, 30.030489], [1.781985, 4.723847, 38.726831], [1.781985, 4.723847, 47.423173], [4.721985, 4.096153, 28.775107], [4.721985, 4.096153, 37.471449], [4.721985, 4.096153, 46.167791], [5.13245, 5.560887, 22.880541], [5.13245, 5.560887, 31.576883], [5.13245, 5.560887, 40.273225], [5.13245, 5.560887, 48.969567], [3.68755, 2.620887, 31.576883], [3.68755, 2.620887, 40.273225], [3.68755, 2.620887, 48.969567], [0.0, -0.0, 25.054627], [0.0, -0.0, 33.750969], [0.0, -0.0, 42.447311], [2.94, 2.94, 25.054627], [2.94, 2.94, 33.750969], [2.94, 2.94, 42.447311], [2.94, 2.94, 0.0], [0.0, -0.0, 29.402798], [0.0, -0.0, 38.09914], [0.0, -0.0, 46.795482], [2.94, 2.94, 29.402798], [2.94, 2.94, 38.09914], [2.94, 2.94, 46.795482], [3.044458, 5.611653, 27.228712], [3.044458, 5.611653, 35.925054], [3.044458, 5.611653, 44.621396], [5.775542, 2.671653, 27.228712], [5.775542, 2.671653, 35.925054], [5.775542, 2.671653, 44.621396], [2.835542, 0.268347, 22.880541], [2.835542, 0.268347, 31.576883], [2.835542, 0.268347, 40.273225], [2.835542, 0.268347, 48.969567], [0.104458, 3.208347, 31.576883], [0.104458, 3.208347, 40.273225], [0.104458, 3.208347, 48.969567]]}, "structure_after_relaxing_A": {"symbols": ["O", "O", "O", "O", "O", "O", "O", "O", "O", "O", "O", "O", "O", "O", "O", "O", "O", "O", "O", "O", "O", "O", "O", "O", "O", "O", "O", "O", "O", "O", "O", "O", "O", "Zr", "Zr", "Zr", "Zr", "Zr", "Zr", "Zr", "Zr", "Zr", "Zr", "Zr", "Ba", "Ba", "Ba", "Sr", "Sr", "Sr", "Ba", "Ba", "Sr", "Sr", "Sr", "O", "O", "O", "O", "O", "O", "O", "O", "O", "O", "O", "O", "O", "O", "O", "O", "O", "O", "O", "O", "O", "O", "O", "O", "O", "O", "O", "O", "O", "O", "O", "O", "O", "O", "O", "O", "O", "O", "O", "Y", "Y", "Y", "Y", "Y", "Y", "Y", "Y", "Y", "Y", "Y", "Y", "Y", "La", "La", "La", "La", "La", "La", "La", "La", "La", "La", "La", "La", "La"], "cell": [[5.88, 0.0, 0.0], [0.0, 5.88, 0.0], [0.0, 0.0, 51.143653]], "positions": [[1.192278, 1.629904, 50.579715], [1.317012, 1.623111, 8.009708], [1.324466, 1.604762, 16.347975], [4.28712, 1.347071, 8.336629], [4.310593, 1.370346, 16.739949], [1.698573, 4.704724, 50.594354], [1.59288, 4.532929, 8.303765], [1.576948, 4.515052, 16.544613], [4.562988, 4.256889, 8.630687], [4.541968, 4.26388, 16.938353], [0.261318, 0.192863, 2.037329], [0.19036, 0.260684, 10.400246], [0.282052, 0.156315, 18.727642], [2.556683, 2.863863, 2.119487], [2.66041, 2.770754, 10.400246], [2.573731, 2.887485, 18.738963], [1.324465, 1.580594, 4.472427], [1.317012, 1.623111, 12.790785], [1.385678, 1.590914, 21.160341], [4.307497, 1.364769, 4.0565], [4.28712, 1.347071, 12.463863], [4.299344, 1.321282, 20.548579], [1.532537, 4.483757, 4.270698], [1.59288, 4.532929, 12.496728], [1.712487, 4.620435, 21.164311], [4.51852, 4.279386, 3.866515], [4.562988, 4.256889, 12.169806], [4.663363, 4.198339, 20.428161], [5.657328, 5.645682, 6.238919], [5.68964, 5.619316, 14.560345], [3.23395, 3.080019, 6.246954], [3.21959, 3.109246, 14.560345], [3.504982, 2.74734, 22.812562], [-0.053516, -0.013688, -0.071412], [0.0, 0.0, 8.320197], [0.000843, -0.026413, 16.648524], [2.94, 2.94, 8.320197], [2.920208, 2.941433, 16.648776], [-0.006127, -0.022449, 4.153835], [0.0, 0.0, 12.480296], [-0.018216, 0.020012, 20.832445], [2.920061, 2.927753, 4.15485], [2.94, 2.94, 12.480296], [3.019862, 2.983919, 20.826881], [2.948119, 5.806695, 2.097715], [2.973839, 5.842142, 10.400246], [2.959321, 5.830794, 18.71581], [0.0299, 2.82786, 2.21041], [0.04329, 2.884659, 10.400246], [-0.003486, 2.812668, 18.652601], [2.908449, 0.03263, 6.242257], [2.906161, 0.037858, 14.560345], [5.842973, 2.99801, 6.251312], [5.83671, 2.995341, 14.560345], [5.973325, 3.137751, 22.819685], [1.266029, 1.709344, 24.372896], [1.158015, 1.783847, 33.123278], [1.165325, 1.779922, 41.815365], [4.143074, 1.167006, 25.58239], [4.098015, 1.156153, 34.37866], [4.119419, 1.176585, 43.093395], [4.095095, 1.015982, 0.081409], [1.89306, 4.792865, 24.45234], [1.781985, 4.723847, 33.123278], [1.777688, 4.719838, 41.812169], [4.743894, 4.106788, 25.655359], [4.721985, 4.096153, 34.37866], [4.710007, 4.114079, 43.087535], [4.913171, 4.030561, 0.286051], [0.773618, 0.32911, 27.212756], [0.74755, 0.319113, 35.925054], [0.768778, 0.326484, 44.630188], [2.192838, 3.272991, 27.208818], [2.19245, 3.259113, 35.925054], [2.177215, 3.268318, 44.616567], [1.176949, 1.775911, 30.032114], [1.158015, 1.783847, 38.726831], [1.178552, 1.761268, 47.478068], [4.12742, 1.187495, 28.708625], [4.098015, 1.156153, 37.471449], [4.124339, 1.162733, 46.181319], [1.767343, 4.710638, 30.041118], [1.781985, 4.723847, 38.726831], [1.785459, 4.709503, 47.467821], [4.711431, 4.120647, 28.738603], [4.721985, 4.096153, 37.471449], [4.70943, 4.114781, 46.164376], [5.275674, 5.695532, 22.815425], [5.13031, 5.563921, 31.56579], [5.13245, 5.560887, 40.273225], [5.233919, 5.582034, 49.00517], [3.692979, 2.61967, 31.565228], [3.68755, 2.620887, 40.273225], [3.662191, 2.676938, 48.915222], [0.069889, -0.007956, 25.038628], [0.0, 0.0, 33.750969], [0.009633, 0.002175, 42.452404], [2.925578, 2.953489, 25.044868], [2.94, 2.94, 33.750969], [2.936299, 2.943575, 42.450392], [3.015994, 2.957216, -0.060688], [0.008922, 0.006574, 29.382214], [0.0, 0.0, 38.09914], [0.036871, -0.009922, 46.797394], [2.943073, 2.948549, 29.382819], [2.94, 2.94, 38.09914], [2.922267, 2.940247, 46.786638], [3.078443, 5.625768, 27.159333], [3.044458, 5.611653, 35.925054], [3.072552, 5.614425, 44.632609], [5.769783, 2.679566, 27.202549], [5.775542, 2.671653, 35.925054], [5.760075, 2.67256, 44.626421], [2.872439, 0.292368, 22.904386], [2.831359, 0.269145, 31.573131], [2.835542, 0.268347, 40.273225], [2.866474, 0.27429, 49.012185], [0.112097, 3.211323, 31.569085], [0.104458, 3.208347, 40.273225], [0.092198, 3.173911, 49.036303]]}}, "run_times": ["r²SCAN relaxation of a strained layer in the DFT code, 4 runs (20 atoms): 50 to 94 s each on 16 vCPUs (AMD EPYC, Intel Xeon).", "r²SCAN bands and permittivity of a strained layer in the DFT code, 2 runs (20 atoms): 72 to 88 s each on 16 vCPUs (AMD EPYC).", "r²SCAN, HSE06, dielectric-dependent hybrid and spin–orbit levels of a strained layer in the DFT code, 2 runs (20 atoms): 147 to 203 s each on 16 vCPUs (AMD EPYC, Intel Xeon).", "r²SCAN relaxation of the superlattice (120 atoms): 286 s on 16 vCPUs (Intel Xeon)."]}